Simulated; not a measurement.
{"formula": "Ni3PaO6", "space_group": "R3", "property": "Bader charges", "method": {"name": "r²SCAN+U (U = 2.4 eV on Ni), with Bader's analysis of the density", "program": "our DFT code", "known_error": "In our tests on over 100 crystals, our DFT code's and VASP's mean charges of an element differed by 0.01 e in the median, and by about 0.3 e at most, in perchlorates, where our DFT code's match a calculation with all the electrons."}, "notes": ["Sites are numbered by element in the order of the structure's list, and are given only where an element's atoms differ by 0.05 e or more.", "A range is over the atoms of one site, which the magnetic order or its distortion makes unlike.", "A Bader charge is not an oxidation state: in a salt it's usually smaller, and in an alloy it also counts how the atoms share the space.", "Our own script averages the atoms' charges, and gives any maximum of the density on a bond between two like atoms of a non-metal or metalloid to those atoms.", "The values leave out spin–orbit coupling.", "The remaining notes are on the crystal's structure and ground state.", "Few compounds of Pa have been made, so a missing competing phase is likelier than usual.", "In our tests on oxides of divalent Mn or Ni, the gap in r²SCAN with a U was mostly too narrow, by up to 1.8 eV.", "r²SCAN+U can choose the wrong magnetic order, or give one to a crystal that really has none."], "caution": "The crystal's structure or ground state is in some doubt; see the notes after the results.", "structure": {"cell": {"a": 5.223, "c": 13.96}, "sites": [["Ni", "3a", 0, 0, 0], ["Ni", "3a", 0, 0, 0.2015], ["Ni", "3a", 0, 0, 0.5067], ["Pa", "3a", 0, 0, 0.7125], ["O", "9b", 0.0131, 0.706, 0.5985], ["O", "9b", 0.014, 0.3919, 0.7685]], "relaxed_in": "r²SCAN+U (U = 2.4 eV on Ni)", "starting_structure": "a calculated one from the Alexandria database"}, "values": {"mean_charges_e": {"Ni": 1.37, "Pa": 2.94, "O": -1.18}, "charges_of_unlike_sites_e": {"Ni1": 1.32, "Ni2": 1.37, "Ni3": 1.42, "O1": {"from": -1.2, "to": -1.15}, "O2": -1.18}, "mean_basin_volumes_Å3": {"Ni": 8.5, "Pa": 15.5, "O": 11.5}}, "ground_state": {"method": "r²SCAN+U", "program": "our DFT code", "energy_above_hull_meV_per_atom": 118, "magnetic_order": "antiferromagnetic"}, "notes_on_the_results": {"notes": ["The remaining notes are on the crystal's structure and ground state.", "In its magnetic order, a distortion strains the crystal by up to 2.8% and shifts atoms by up to 0.08 Å, which is averaged out in the structure that is given."]}, "run_times": {"this_property": ["Our DFT code, r²SCAN+U single point with Bader charges (20 atoms, 500 k-points, spin-polarised): 2.6 min on 16 vCPUs (AMD EPYC)."]}}